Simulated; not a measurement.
{"formula": "V5W2Cr2", "space_group": "P-1", "property": "orbital make-up of the electronic states", "method": {"name": "r²SCAN, with Löwdin's projections of the states", "program": "our DFT code", "known_error": "In our tests on 61 crystals, our DFT code and VASP agreed within 0.05 eV on a centre and 1 point on a share nine times in ten, but another choice of orbitals often changes a share by 10 to 60% of itself, and typically moves a centre by 0.1 eV, or by 0.3 for an early metal's d and 0.7 for a metal's p."}, "notes": ["Our DFT code projects the states on free atoms' orbitals, made orthogonal by Löwdin's method, and our own script averages over energy, so counts and shares are approximate.", "A shell's centre is the mean energy of the middle 80% of its filled states, over all its element's atoms, and its marks are the means around their 10% and 90% points. Its count includes its share of the bonds, so a formally empty shell has one too.", "Energies are from the Fermi level, and states are counted down to −17 eV. A shell may have gaps between its marks, so its centre is a mean and needn't be a level. Weight in a distant band can pull a mark far out, and the centre too.", "Densities of states are of both spins, and are converged to about 5%, except beside narrow peaks and in dips. Those at the Fermi level are averaged over about 0.1 eV, so beside a steep edge they take in its tail.", "The rest of the states lies in shells that aren't named, such as most elements' outer s, or in no orbital, as between the atoms. Most metals' empty p shells aren't projected on, so their neighbours' counts and shares take in part of that weight.", "These states are calculated without spin–orbit coupling, which would split W 5d.", "The remaining notes are on the crystal's structure and ground state.", "r²SCAN puts the magnetic metals Cr, Fe and Co too low in energy beside many of their compounds, so one that has been made can seem unstable, most of all where that element is among its competing phases.", "r²SCAN can give a metal moments that are too large, or that the real one lacks, and can choose the wrong order."], "structure": {"cell": {"a": 2.639, "b": 6.548, "c": 7.316, "alpha": 100.55, "beta": 89.84, "gamma": 97.43}, "sites": [["V", "1a", 0, 0, 0], ["V", "2i", 0.1087, 0.3342, 0.5506], ["V", "2i", 0.4448, 0.3295, 0.227], ["W", "2i", 0.224, 0.6717, 0.1158], ["Cr", "2i", 0.3356, 0.9959, 0.6594]], "relaxed_in": "r²SCAN", "starting_structure": "a calculated one from the Alexandria database"}, "values": {"filled_shells": {"V 3d": {"electrons_per_atom": 3.9, "centre_eV": -1.44, "lower_mark_eV": -3.3, "upper_mark_eV": -0.3}, "W 5d": {"electrons_per_atom": 5.1, "centre_eV": -2.5, "lower_mark_eV": -4.3, "upper_mark_eV": -0.7}, "Cr 3d": {"electrons_per_atom": 5.1, "centre_eV": -1.81, "lower_mark_eV": -3.3, "upper_mark_eV": -0.5}}, "states_at_the_fermi_level_per_eV_per_atom": 0.89, "mean_states_per_eV_per_atom_in_ranges_from_the_fermi_level": {"−1.5 to 0 eV": 1.48, "−0.3 to 0 eV": 1.13, "0 to 0.3 eV": 0.74, "0 to 1.5 eV": 0.64}, "shares_at_the_fermi_level_percent": {"V 3d": 61, "Cr 3d": 14, "W 5d": 9, "the rest": 15}, "states_at_the_fermi_level_per_eV_per_atom_of_its_element": {"V 3d": 0.98, "W 5d": 0.38, "Cr 3d": 0.56}}, "ground_state": {"method": "r²SCAN", "program": "our DFT code", "energy_above_hull_meV_per_atom": 57, "magnetic_order": "antiferromagnetic"}, "notes_on_the_results": {"notes": ["Within 1.5 eV of the Fermi level the density of states, per eV and atom and averaged over about 0.1 eV, is highest (1.68) at −0.60 eV. Within 1.5 eV of the Fermi level it is lowest (0.40) at +0.60 eV."]}, "run_times": {"this_property": ["Our DFT code, r²SCAN single point with density of states (18 atoms, 210 k-points, 1,287-point k-mesh for the density of states, spin-polarised): 3.6 min on 16 vCPUs (AMD EPYC)."]}}